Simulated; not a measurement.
{"formula": "CuAl2O4", "space_group": "Fd-3m", "property": "core-level shift in X-ray photoemission", "of": {"line": "Al 2p", "reference": "aluminium, in space group 225"}, "method": {"name": "r²SCAN without spin–orbit coupling, with a core electron lifted to the Fermi level on one atom in a supercell of 56 atoms, and the valence electrons relaxed (ΔSCF). Our own script subtracts the reference crystal's result", "program": "VASP 6.6.1", "known_error": "Our only tests on magnets were ten lines of Fe, Co, Ni, NiO, Co₃Sn₂S₂, CuBi₂O₄ and VN (to which r²SCAN gives moments), of which divalent Cu's lay 1.5 eV below the measured one, and the others from 0.7 below to 0.4 above, while in ionic oxides without moments most lines were about 1 eV too high."}, "notes": ["The spins were started in the crystal's antiferromagnetic order. The reference, aluminium, is calculated with no moments allowed, so any shift includes what the moments themselves do.", "Where Al is bonded to oxygen or fluorine, as here, its line is less sure than usual. In our tests on oxides, a second code's shifts differed from VASP's by 0.3 to 0.5 eV.", "A positive shift is a higher binding energy than the reference's. The initial-state part is from the level's depth in the ground state, and the screening part is positive where the hole is screened less well than in the reference. Satellites, vibrations and surfaces are left out.", "The level's depth is from the crystal's own cell, and the screening part from two runs of the supercell with the same settings, with the hole and without. There the hole's atom is a species of its own, and the others may have softer PAW files.", "The reference was calculated at its measured structure.", "The remaining notes are on the crystal's structure and ground state.", "A real form can lie above another if it is made at high pressure or temperature. DFT can also misrank two forms, as r²SCAN puts rutile above anatase, and hcp Co above bcc.", "Without a U, r²SCAN can turn an insulating oxide or halide with moments into a metal.", "r²SCAN can give a metal moments that are too large, or that the real one lacks, and can choose the wrong order."], "caution": "Some of these results are doubtful; see the notes after them.", "values": {"binding_energy_shift_eV": null, "counted_from": "the Fermi level", "reference_counted_from": "the Fermi level"}, "structure": {"origin_choice": 2, "cell": {"a": 8.081}, "sites": [["Cu", "8a", 0.125, 0.125, 0.125], ["Al", "16d", 0.5, 0.5, 0.5], ["O", "32e", 0.2643, 0.2643, 0.2643]], "relaxed_in": "r²SCAN", "starting_structure": "a calculated one from the Materials Project"}, "ground_state": {"method": "r²SCAN", "program": "our DFT code", "energy_above_hull_meV_per_atom": 74, "magnetic_order": "antiferromagnetic", "kind_of_order_is_decided_in_this_method": false}, "notes_on_the_results": {"notes": ["A magnetic oxide or halide that has no gap here may be a false metal, whose orbitals can rearrange throughout the supercell once the hole lowers the symmetry, and so make the hole too cheap. In a cell of 14 atoms a hole's cost differs by 0.24 eV, for that reason or another, so these numbers aren't counted as this crystal's values.", "These are the figures that aren't counted. Al: 72.51 eV, which is 0.19 lower than in aluminium: −1.92 from the level's depth in the ground state, and +1.73 from the screening of the hole.", "The supercell has few carriers with which to screen the hole, and its Fermi level rises by 0.2 eV, so the energy may be too high by up to that much.", "The remaining notes are on the crystal's structure and ground state.", "Another structure of this formula, one from the Materials Project in space group Cm, lies 8 meV per atom below the crystal.", "The magnetic order is undecided, since the lowest states are too close to rank with confidence.", "A distortion to a lower symmetry strains the crystal by up to 1.9% and shifts atoms by up to 0.05 Å, which is averaged out in the structure that is given."]}, "run_times": {"this_property": ["VASP, r²SCAN ground state with its core levels, 2 runs: 12 s (1 atom, 23×23×23 k-mesh) and 3.5 min (14 atoms, 9×9×9 k-mesh, spin-polarised) on 16 vCPUs.", "VASP, r²SCAN ΔSCF core-level binding energy from a ground state and a core-hole run, 3 runs: from 77 s (27 atoms, 4×4×4 k-mesh) to 67 min (56 atoms, 54 k-points, spin-polarised) on 16 vCPUs, summing to 70 min.", "Together these used 20 vCPU-hours.", "Its runs, timed or not, include those on its reference."]}}